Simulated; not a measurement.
{"formula": "Cs2Mn3S4", "space_group": "C222", "property": "relaxed structure and formation energy", "method": {"name": "r²SCAN+rVV10", "program": "dft"}, "notes": ["A learned potential took the relaxation's first steps, and DFT finished it. No distortion of lower symmetry was looked for, except any that an order of spins or orbitals brings, so the crystal may be unstable against one.", "The hull is built from a list of measured and predicted phases of these elements, in the same method. Most of those were relaxed by a learned potential and then loosely by DFT, which in a few left the potential's cell as it was.", "In our tests the cohesive energies of 22 transition metals missed by 0.4 eV per atom on average, and a compound carries its elements' errors in proportion.", "A label such as Mn1 counts that element's sites, in the structure's order.", "The formation energy is relative to bcc Cs, antiferromagnetic δ-Mn (lower in r²SCAN+rVV10 than its usual form) and orthorhombic S₈.", "Without a U, the gap in r²SCAN+rVV10 of a compound with moments on an open d shell can be several times too narrow.", "r²SCAN+rVV10 can choose the wrong magnetic order, or give one to a crystal that really has none."], "structure": {"cell": {"a": 5.734, "b": 14.011, "c": 5.732}, "sites": [["Cs", "4k", 0.25, 0.25, 0.2572], ["Mn", "2a", 0, 0, 0], ["Mn", "2b", 0, 0.5, 0], ["Mn", "2c", 0.5, 0, 0.5], ["S", "8l", 0.2398, 0.4058, 0.7607]], "relaxed_in": "r²SCAN+rVV10", "before_relaxation": {"source": "a calculated one from the Alexandria database", "space_group": "C222", "cell": {"a": 5.699, "b": 14.281, "c": 5.694}, "sites": [["Cs", "4k", 0.25, 0.25, 0.2547], ["Mn", "2a", 0, 0, 0], ["Mn", "2b", 0, 0.5, 0], ["Mn", "2c", 0.5, 0, 0.5], ["S", "8l", 0.2369, 0.4084, 0.7634]]}}, "values": {"formation_energy_eV_per_atom": -1.33, "energy_above_hull_meV_per_atom": 12, "cohesive_energy_eV_per_atom": 4.02, "band_gap_eV": 1.94, "gap_is_direct": false, "least_direct_gap_eV": 2.26, "density_g_per_cm3": 4.03, "volume_Å3_per_atom": 25.59, "magnetic_order": "ferrimagnetic", "kind_of_order_is_decided_in_this_method": true, "net_moment_μB_per_formula_unit": 5.0, "dimensions_of_bonding": 3, "is_polar": false, "nearest_neighbours_Å": {"Mn–S": 2.35, "Cs–S": 3.56}, "neighbours": {"Cs": "8 S at 3.56 to 3.65 Å [CsS₈ cube]", "Mn1": "4 S at 2.42 Å and 2 Mn at 2.87 Å [MnS₄ tetrahedron, angles 104 to 114°]", "Mn2": "4 S at 2.35 Å and 4 Mn at 2.87 Å [MnS₄ tetrahedron]", "Mn3": "4 S at 2.42 Å and 2 Mn at 2.87 Å [MnS₄ tetrahedron, angles 104 to 114°]", "S": "3 Mn (1 at 2.35 and 2 at 2.42 Å) and 4 Cs at 3.56 to 3.65 Å"}, "shortest_distances_of_other_pairs_Å": {"Cs–Cs": 4.0}, "lowest_mixture_of_other_formulas": [{"formula": "Cs2MnS2", "space_group": "Ibam", "share_of_atoms": 0.556, "formation_energy_eV_per_atom": -1.367, "structure_is_from": "the Materials Project"}, {"formula": "MnS", "space_group": "F-43m", "share_of_atoms": 0.444, "formation_energy_eV_per_atom": -1.103, "structure_is_from": "the Materials Project"}], "energy_above_that_mixture_meV_per_atom": -81}, "measured": ["Measured on Cs2Mn3S4 (orthorhombic, Ibam): density 3.83 g/cm³ (single crystal, pycnometry).", "Measured on Cs2Mn3S4 (orthorhombic, Ibam): density 3.86 g/cm³ (single crystal, X-ray).", "Measured on Cs2Mn3S4 (Ibam): volume 26.86 Å³/atom (diffraction)."], "notes_on_the_results": {"notes": ["Through their 4 S, Mn1 and Mn3 each share edges with 2 Mn, and corners with 4 Mn (Mn–S–Mn 114°). Through its 4 S, Mn2 shares edges with 4 Mn. That count leaves out Cs.", "The crystal lies 12 meV per atom above another structure of this formula, a measured one (COD 1539883) in space group Ibam. That structure has a formation energy of −1.342 eV per atom and 25.7 Å³ per atom, and is listed with 18 atoms in its primitive cell. On its own mesh of k-points, that structure's gap is 2.3 eV in r²SCAN+rVV10 (a full calculation may find another magnetic order, and a gap that differs by about 1 eV).", "The MnS in the mixture lies 13 meV per atom below its usual form, which is in space group Fm-3m (COD 9008675).", "The band gap runs from the top of the valence bands at Γ in the majority spin to the bottom of the conduction bands at Γ in the other. The least direct gap within one spin lies at the zone-boundary point k = (0, 1, 0). Here k is in the reciprocal axes of the conventional cell."], "on_the_method": {"known_error": "On compounds with a large volume per atom in our tests, it missed measured formation enthalpies by 0.06 eV per atom and volumes by 1.7% on average. Its competing phases and elements may have used any of our builds. Put on one zero, their energies agreed within 0.13 meV per atom in nine of ten, but about one magnetic run in fifty ended in another state."}}, "run_times": {"relaxation_and_ground_state": ["The learned potential PET-OMat, first guess at the structure, which DFT may not use (9 atoms): 9 s on 4 vCPUs (AMD EPYC).", "r²SCAN+rVV10 single point, 8 runs (9 atoms, spin-polarised): from 16 s to 32 s (both of those: 96 k-points, light settings) on 4 vCPUs (Intel Xeon), summing to 3.2 min.", "r²SCAN+rVV10 single point, 15 runs (spin-polarised): from 4 s (9 atoms, 160 k-points) to 30 s (18 atoms, 72 k-points, light settings) on 16 vCPUs, summing to 3.5 min.", "r²SCAN+rVV10 relaxation, 3 runs (spin-polarised, 5 steps): from 14 s (9 atoms, 36 k-points) to 52 s (9 atoms, 96 k-points) on 16 vCPUs (Intel Xeon), summing to 93 s.", "r²SCAN+rVV10 single point with band energies, 2 runs (9 atoms, 160 k-points, spin-polarised): 6 s (bands at 8 k-points) and 23 s (bands at 63 k-points) on 16 vCPUs.", "Together these used 1.7 vCPU-hours."]}}